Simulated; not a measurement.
{"formula": "RbOsO4", "space_group": "I4_1/a", "property": "electric field gradients and quadrupole couplings", "method": {"name": "r²SCAN", "program": "dft", "known_error": "These runs use the DFT code's usual PAW data, as the ground state did."}, "notes": ["The gradients are for atoms at rest. Vzz is the tensor's principal value of largest size. A coupling is the size of eQVzz/h, for the isotope's tabulated quadrupole moment Q (Stone, IAEA, INDC(NDS)-0833, 2021).", "Spin–orbit coupling is left out, which can move the gradients at and beside Os. In our tests it moved some heavy elements' by next to nothing, and Bi's in Bi₂Se₃ by over half.", "We haven't compared a gradient at Os with measurement, so the known error doesn't cover it.", "The gradients are those of the magnetic state, whose order, uneven filling of the orbitals or slight distortion can give a site a gradient or an asymmetry that the structure's symmetry forbids. Where it makes a site's atoms differ, the largest is given. An NQR line leaves out the hyperfine field of that order, which would split it.", "The gradient at Os depends on how its open d shell is filled, which spin–orbit coupling, left out here, can change. In our tests on four salts of Fe with nearly degenerate d orbitals, the splittings were mostly 1.6 to 3 times too large.", "The remaining notes are on the crystal's structure and ground state.", "r²SCAN can choose the wrong magnetic order, or give one to a crystal that really has none."], "caution": "Some of these results are doubtful; see the notes after them.", "structure": {"origin_choice": 2, "cell": {"a": 5.934, "c": 12.884}, "sites": [["Rb", "4a", 0, 0.25, 0.125], ["Os", "4b", 0, 0.25, 0.625], ["O", "16f", 0.1226, 0.0303, 0.6946]], "relaxed_in": "r²SCAN", "starting_structure": "a calculated one, made by putting other elements into a structure from the Materials Project or the Crystallography Open Database and relaxing it with the learned potential PET-OMat"}, "values": {"sites": {"Rb": {"Vzz_1e21_V_per_m2": 0.024, "asymmetry": 0.0, "isotope": "87Rb", "quadrupole_coupling_size_MHz": 0.078, "highest_NQR_line_MHz": 0.039}, "Os": {"Vzz_1e21_V_per_m2": -14.0, "asymmetry": 0.0, "Vzz_axis": "along c", "isotope": "189Os", "quadrupole_coupling_size_MHz": 291, "highest_NQR_line_MHz": 145}, "O": {"Vzz_1e21_V_per_m2": 6.74, "asymmetry": 0.93, "isotope": "17O", "quadrupole_coupling_size_MHz": 4.17, "highest_NQR_line_MHz": 1.12}}}, "ground_state": {"method": "r²SCAN", "program": "dft", "energy_above_hull_meV_per_atom": 0, "magnetic_order": "antiferromagnetic"}, "notes_on_the_results": {"notes": ["By Löwdin's projections in the DFT code, Os's d orbitals hold 5.53 electrons, and dxy + dx²−y² − (dxz + dyz)/2 − dz² is −0.36, with z along the axis of Vzz. These counts move charge from anions to cations, so they compare only between sites with like neighbours, and to about 0.03 electron. A positive imbalance makes Vzz more positive, but uneven p orbitals, which aren't counted, often outweigh it.", "Where the asymmetry is near 1, Vzz's sign and axis say little.", "The remaining notes are on the crystal's structure and ground state.", "Where a spin is spread over several atoms, as here, the gap in r²SCAN was typically about half of HSE06's in our tests."]}, "run_times": {"this_property": ["r²SCAN single point with electric field gradients (12 atoms, 200 k-points, spin-polarised): 1.9 min on 4 vCPUs (Intel Xeon).", "r²SCAN single point (12 atoms, 200 k-points, spin-polarised): 11 s on 16 vCPUs (AMD EPYC).", "Together these used 11 vCPU-minutes."]}}